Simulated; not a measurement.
{"formula": "ZrPdZn", "space_group": "P6_3/mmc", "property": "plasma frequency and Fermi velocity", "method": {"name": "r²SCAN", "program": "The DFT code and BoltzTraP2 26.3.1", "known_error": "In our tests on 28 metals, its plasma frequencies missed the measured ones by 13% in the median and were mostly too high, most of all in the magnets Fe and FeSn, at 1.7 and 2.6 times the measured."}, "notes": ["BoltzTraP2 interpolated the bands from 396 irreducible k-points. The sums over the Fermi surface are at 300 K, without spin–orbit coupling. The plasma frequency is Drude's, unscreened. All electrons are taken to have one mean free path λ, which isn't calculated. Correlations that make electrons heavier are left out."], "structure": {"cell": {"a": 4.527, "c": 5.621}, "sites": [["Zr", "2a", 0, 0, 0], ["Pd", "2c", "1/3", "2/3", 0.25], ["Zn", "2d", "1/3", "2/3", 0.75]], "relaxed_in": "r²SCAN", "starting_structure": "a calculated one from the Alexandria database"}, "values": {"plasma_frequency_eV": 4.85, "rms_fermi_velocity_1e5_m_per_s": 4.75, "resistivity_times_mean_free_path_1e-16_ohm_m2": 10.5, "lowest_plasma_frequency_eV": 4.38, "highest_plasma_frequency_eV": 5.67, "resistivity_times_mean_free_path_along_best_axis_1e-16_ohm_m2": 7.93, "resistivity_times_mean_free_path_along_worst_axis_1e-16_ohm_m2": 12.6}, "ground_state": {"method": "r²SCAN", "program": "dft", "energy_above_hull_meV_per_atom": 0, "magnetic_order": "none"}, "notes_on_the_results": {"notes": ["The plasma frequency is 4.38 eV in the ab plane and 5.67 along c, with a root mean square of 4.85. On their own k-mesh, these sums have 0.66 states per eV and atom at the Fermi level.", "The resistivity times λ is 12.6 × 10⁻¹⁶ Ω m² in the ab plane and 7.93 along c, with a harmonic mean of 10.5."]}, "run_times": {"this_property": ["r²SCAN single point with band energies, 4 runs (6 atoms, 567 k-points): from 10 s (bands at 70 k-points) to 19 s (bands at 320 k-points) on 4 vCPUs (AMD EPYC), summing to 58 s.", "r²SCAN single point with band energies (6 atoms, 567 k-points, bands at 396 k-points): 9 s on 16 vCPUs (AMD EPYC).", "BoltzTraP2, band interpolation and Boltzmann transport, 3 runs (6 atoms, 6 bands): from 9 s (70 irreducible k-points) to 10 s (396 irreducible k-points) on 4 vCPUs (AMD EPYC), summing to 28 s.", "Together these used 8.1 vCPU-minutes."]}}